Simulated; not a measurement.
{"material": "amorphous Si₂₆Ge₂₅Te₂₅Se₂₄", "family": "selector and phase-change alloys", "design": {"base": "Ge", "second": "Te", "second_percent": 25, "third": "Si", "third_percent": 26, "fourth": "Se", "fourth_percent": 24}, "nominal_atomic_percent": {"Ge": 25.0, "Se": 24.0, "Si": 26.0, "Te": 25.0}, "method": "One cell of this glass, which learned potentials quenched from the melt and DFT then relaxed. One cell's values scatter about the glass's. The melts were cooled under a load, which was chosen to bring six trial glasses near their measured densities. So fast a quench leaves more disorder than a real glass has, and the composition may really crystallise or unmix. VASP then calculated the cells in r²SCAN+rVV10 at one k-point, without spin. A cell counts as relaxed if no force is over 0.15 eV/Å. A learned potential proposes how the ions follow a strain or a field, and directions in which it slides are pinned. That can leave one cell's modulus a fifth too high. The moduli are Voigt's averages, an upper bound. Neighbours are counted within 0.4 Å of the sum of their covalent radii but not across four-membered rings, and their means are over the atoms. The mean bond length averages each kind of bond's median. The formation energy is from the elements' crystals and molecules, whose runs had their own cutoff and k-meshes, with no correction. The electrons' responses are plain r²SCAN's. The spectrum is of independent electrons on a finer mesh, with the empty bands raised by HSE06's shift. Tauc's line is fitted where α is 100,000 to 400,000 per cm. The index is at 1550 nm, from that spectrum alone. The index leaves out the defects' absorption, below the Tauc gap or under 0.25 eV in r²SCAN. A nearly gapless cell's index can be a fifth from the others'.", "check_against_measurements": {"summary": "Against measurements on chalcogenide films and glasses, this method's mean error, and its root-mean-square error in a change, were: density 3% low and 4% (32 cases, and 1 with no value); Young's modulus 14% low and 20% (32 cases); index 7% high and 11% (18 cases); dielectric constant κ 4% high and 24% (8 cases, and 2 with no value); Tauc gap 22% low and 29% (27 cases). Over amorphous materials of all sorts, they were 1% high and 2% for 50 bond lengths, and 1% high and 13% for 53 coordination numbers. Between like materials the Tauc gap did no better than predicting no change. There were too few cases to judge dielectric constant κ. No formation energy or thermal conductivity was compared.", "properties": {"density": {"bar": "met", "least_change_taken_as_resolved": "10%"}, "Young's modulus": {"bar": "missed, with an error in a change of 20%, against a bar of 13% and 44% for predicting no change", "least_change_taken_as_resolved": "22%"}, "refractive index": {"bar": "missed, with an error in a change of 11%, against a bar of 3.5% and 22% for predicting no change", "least_change_taken_as_resolved": "13%"}, "mean bond length": {"bar": "missed, with an error in a change of 2.7% among films, against a bar of 2% and 22% for predicting no change", "least_change_taken_as_resolved": "4%"}, "mean coordination number": {"bar": "missed, with an error in a change of 13% (15% among films), against a bar of 10% and 69% for predicting no change", "least_change_taken_as_resolved": "17%"}}, "failed": {"Tauc gap, between like materials": "an error in a change of 29%, against a bar of 9% and 24% for predicting no change"}}, "atoms_in_the_cell": {"Ge": 25, "Se": 24, "Si": 26, "Te": 25}, "density_g_per_cm3": 4.35, "youngs_modulus_gpa": 30.752, "mean_coordination": 3.0, "mean_bond_length_angstrom": 2.478, "formation_energy_ev_per_atom": -0.054, "static_dielectric_constant": 13.304, "refractive_index": 3.233, "tauc_gap_ev": 1.282, "bulk_modulus_gpa": 21.198, "shear_modulus_gpa": 12.221, "electronic_dielectric_constant": 9.594, "hse06_gap_between_levels_at_gamma_ev": 0.884, "failures": [], "structure_from_the_learned_potential": {"cubic_cell_side_angstrom": 14.37, "positions_angstrom": {"Ge": [[10.829, 10.39, 0.899], [11.982, 11.584, 11.678], [12.726, 4.592, 10.06], [7.353, 6.778, 4.355], [13.51, 4.212, 7.698], [8.568, 13.23, 11.592], [8.693, 4.414, 11.7], [9.104, 11.759, 2.326], [7.785, 11.884, 0.261], [9.087, 10.102, 13.558], [8.598, 2.542, 10.002], [9.176, 6.284, 0.895], [5.7, 4.148, 2.492], [1.139, 11.54, 14.219], [11.207, 7.881, 1.2], [8.399, 7.783, 13.372], [6.039, 8.647, 10.044], [11.978, 2.861, 3.869], [12.571, 2.338, 6.221], [8.125, 13.175, 4.173], [4.205, 11.456, 7.176], [2.698, 6.057, 9.19], [10.272, 1.406, 6.664], [2.569, 2.414, 9.663], [2.951, 8.396, 2.834]], "Se": [[11.143, 12.168, 8.117], [9.104, 13.765, 13.834], [12.88, 7.267, 13.888], [3.258, 4.333, 11.226], [12.551, 9.055, 9.268], [12.086, 7.431, 3.419], [6.555, 4.531, 12.692], [5.629, 1.198, 12.026], [0.454, 5.278, 3.012], [0.259, 6.3, 10.287], [12.239, 13.855, 10.77], [13.056, 6.379, 6.737], [4.487, 10.233, 2.121], [5.39, 1.308, 8.062], [3.019, 2.516, 4.166], [10.149, 4.426, 3.851], [7.688, 12.726, 8.044], [7.453, 2.772, 1.597], [2.805, 11.85, 5.263], [3.793, 1.747, 0.418], [12.523, 1.493, 13.898], [0.787, 4.286, 13.716], [10.306, 8.622, 6.536], [4.862, 12.395, 10.253]], "Si": [[6.21, 2.182, 10.062], [9.281, 0.906, 4.493], [5.488, 4.357, 10.649], [0.98, 1.492, 3.824], [14.043, 7.55, 8.43], [8.391, 2.941, 3.686], [5.938, 10.419, 5.771], [10.217, 10.916, 6.394], [13.819, 10.402, 10.655], [14.031, 3.137, 2.719], [0.947, 9.815, 12.402], [6.175, 13.378, 11.824], [1.883, 4.927, 1.264], [5.351, 13.365, 8.264], [2.529, 10.29, 8.713], [10.779, 9.01, 4.32], [9.763, 14.015, 8.206], [3.481, 3.29, 2.058], [4.729, 11.433, 4.034], [1.679, 0.87, 0.44], [9.806, 0.483, 10.364], [7.992, 11.592, 5.973], [13.67, 0.754, 12.103], [9.592, 11.041, 11.466], [14.363, 2.493, 0.479], [0.46, 8.343, 14.219]], "Te": [[1.182, 13.754, 2.389], [6.043, 6.047, 8.913], [5.492, 7.985, 5.948], [5.704, 13.714, 3.491], [11.177, 0.618, 2.866], [8.485, 9.296, 3.197], [1.864, 3.976, 7.489], [2.777, 7.116, 0.28], [1.558, 14.065, 12.541], [1.69, 8.411, 7.178], [8.818, 9.307, 9.716], [0.515, 9.674, 1.983], [11.814, 11.301, 4.482], [3.017, 9.146, 10.979], [6.443, 3.948, 5.028], [12.732, 11.99, 14.159], [9.75, 6.912, 11.217], [5.977, 8.229, 12.649], [10.561, 4.681, 13.468], [0.749, 12.033, 9.176], [14.23, 2.348, 10.256], [5.865, 6.67, 2.073], [0.087, 0.551, 5.992], [9.186, 3.558, 7.68], [5.304, 12.333, 13.899]]}}, "structure_relaxed_by_dft": {"cubic_cell_side_angstrom": 14.282, "positions_angstrom": {"Ge": [[10.928, 10.188, 1.086], [12.024, 11.488, 11.572], [12.528, 4.509, 9.968], [7.484, 6.871, 4.303], [13.338, 4.099, 7.617], [8.667, 13.327, 11.468], [8.506, 4.314, 11.438], [9.207, 12.004, 2.483], [7.918, 11.887, 0.367], [9.209, 10.066, 13.572], [8.247, 2.478, 9.706], [9.14, 6.026, 0.76], [5.657, 4.291, 2.511], [1.254, 11.412, 14.103], [11.148, 7.667, 1.052], [8.418, 7.755, 13.292], [6.055, 8.737, 10.0], [11.853, 2.738, 3.789], [12.416, 2.244, 6.148], [7.727, 13.224, 4.109], [4.181, 11.236, 7.175], [2.61, 6.083, 9.107], [10.089, 1.414, 6.607], [2.523, 2.556, 9.796], [2.914, 8.343, 2.853]], "Se": [[11.018, 12.228, 8.09], [9.165, 13.762, 13.753], [12.879, 6.989, 13.722], [3.127, 4.593, 11.266], [12.493, 9.016, 9.1], [11.945, 7.302, 3.384], [6.466, 4.577, 12.601], [5.535, 1.203, 11.905], [0.352, 5.209, 2.962], [0.153, 6.204, 10.196], [12.557, 13.626, 10.602], [12.805, 6.251, 6.66], [4.368, 10.252, 2.099], [5.033, 1.197, 7.924], [2.994, 2.561, 4.205], [10.124, 4.41, 3.695], [7.593, 12.661, 8.098], [7.326, 2.791, 1.594], [2.629, 11.44, 5.321], [3.916, 1.803, 0.508], [12.545, 1.31, 13.84], [0.763, 4.192, 13.636], [10.154, 8.65, 6.47], [4.856, 12.251, 10.292]], "Si": [[5.873, 2.217, 9.883], [9.063, 0.902, 4.48], [5.314, 4.412, 10.611], [1.014, 1.433, 3.817], [13.885, 7.413, 8.299], [8.327, 2.955, 3.65], [5.963, 10.4, 5.715], [10.157, 10.969, 6.338], [13.793, 10.255, 10.543], [13.943, 3.031, 2.711], [0.994, 9.673, 12.285], [6.256, 13.332, 11.755], [1.847, 4.895, 1.254], [5.245, 13.208, 8.263], [2.508, 10.06, 8.616], [10.753, 8.984, 4.252], [9.634, 14.086, 8.321], [3.469, 3.362, 2.105], [4.578, 11.367, 4.066], [1.841, 0.853, 0.448], [9.892, 0.846, 10.361], [7.926, 11.709, 5.952], [13.75, 0.593, 12.049], [9.621, 11.06, 11.461], [0.056, 2.366, 0.489], [0.438, 8.226, 14.078]], "Te": [[1.357, 13.606, 2.39], [5.968, 6.054, 8.877], [5.641, 7.964, 5.964], [5.189, 13.814, 3.911], [10.99, 0.466, 2.888], [8.505, 9.423, 3.073], [1.775, 3.926, 7.467], [2.797, 7.065, 0.296], [1.791, 13.957, 12.466], [1.622, 8.243, 7.007], [8.843, 9.283, 9.691], [0.462, 9.543, 1.957], [11.93, 11.201, 4.573], [2.971, 8.82, 10.833], [6.452, 4.08, 5.018], [12.783, 11.757, 14.037], [9.746, 6.841, 11.094], [5.976, 8.337, 12.603], [10.431, 4.47, 13.145], [0.836, 11.873, 9.08], [14.135, 2.335, 10.265], [5.908, 6.804, 2.05], [0.049, 0.457, 5.936], [9.085, 3.655, 7.532], [5.425, 12.382, 13.911]]}}, "run_times": ["melt and quench on a learned NEP in LAMMPS, and an anneal on PET-MAD-S 1.6, 6 runs (100 atoms): 806 to 1,260 s each on 4 vCPUs (AMD EPYC, Intel Xeon).", "r²SCAN+rVV10 relaxation in VASP, 6 runs (100 atoms): 324 to 997 s each on 16 vCPUs (AMD EPYC, Intel Xeon).", "r²SCAN response to a field in VASP, 4 runs (100 atoms): 1,270 to 4,344 s each on 16 vCPUs (AMD EPYC, Intel Xeon).", "r²SCAN+rVV10 force constants in VASP, 4 runs (100 atoms): 414 to 634 s each on 16 vCPUs (AMD EPYC, Intel Xeon).", "r²SCAN+rVV10 elastic constants in VASP, 5 runs (100 atoms): 638 to 1,378 s each on 16 vCPUs (AMD EPYC, Intel Xeon).", "HSE06 levels in VASP, 4 runs (100 atoms): 153 to 209 s each on 16 vCPUs (AMD EPYC, Intel Xeon).", "r²SCAN optical spectrum in VASP, 4 runs (100 atoms): 499 to 812 s each on 16 vCPUs (AMD EPYC, Intel Xeon).", "r²SCAN+rVV10 elastic constants in VASP, with no result: 1,738 s on 16 vCPUs (AMD EPYC)."]}